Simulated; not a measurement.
{"what": "Modifying a surface, as before an etch: O replaced by 2 F, on α-cristobalite SiO₂(101) with 4.9 F per nm²", "coverage": "4 exchanges in the cell, which is 2.5 per nm², or 1 for each (1×1) cell of the unreconstructed face", "series": "The coverage changes, through 1, 2, 3, 4 and 6 in the cell.", "method": "Plane-wave PAW DFT in our DFT code, with a smooth cutoff centred on 570 eV, a Γ-centred 2×2 mesh, a dipole correction, and Gaussian smearing of 0.02 eV, extrapolated to zero. Slabs and gases were relaxed in r²SCAN+rVV10. RPBE, rev-vdW-DF2 and HSE06 are single points on the r²SCAN+rVV10 structures and lattice, and of those only rev-vdW-DF2 has dispersion. The cell keeps the untreated lattice, so a modified layer can be strained. Energies have no zero-point, thermal or spin–orbit terms, and none is a barrier. Each slab's energy had a search for lower electronic states, spin-polarised ones included (a lighter one in HSE06). Each gas is the lowest of a few shapes, in each functional's own lowest spin, which needn't be the measured ground state.", "starting_surface": "F₈H₈O₅₆Si₃₂, over 163.2 Å². The slab was cut from the bulk crystal, with two sheets of tetrahedra. Its lowest layers are held at the bulk's places, and their cut bonds are capped with H. Its top was annealed with the learned potential PET-MAD-S 1.6, and r²SCAN+rVV10 then chose among several forms.", "search": "Basin hopping with short anneals, on the learned potentials PET-MAD-XS and PET-MAD-S (1.6), which have no spin, tried 12,012 structures, with the added atoms on the surface, in its bonds and beneath it. From the lowest, 200 more were tried on another learned potential. The surface's own atoms could move, but none was added or lost beyond the exchange, which fixes only the net composition. A structure didn't count if a molecule had come off, if two like added atoms had bonded, if one lay among the held atoms, or if it stood over 6 Å above the starting top. DFT calculated 18 of them and relaxed 10, with PET-MAD-S choosing the optimiser's steps. The lowest in this cell needn't be the real surface's form, nor one that it can reach.", "known_errors": "This surface's values haven't been checked against measurements. On elemental metals, r²SCAN+rVV10 overbound 14 measured adatoms by a mean 12% of their bonds (0.41 eV), and RPBE erred by 5%. Against nine measured enthalpies of reactions among main-group gases, the bare electronic energies were off by a mean 2% (0.16 eV) in r²SCAN+rVV10, 8% in RPBE, 5% in rev-vdW-DF2 and 2% in HSE06. Against four of tungsten's fluorides, which also lack spin–orbit coupling, r²SCAN+rVV10 overbound by a mean 7% (0.9 eV). Removal energies haven't been checked against measurements, and aren't etch rates. They can jump by several eV between coverages, with how well the hole heals. Of about 1,600 whose remaining atoms another calculation also reached, a fifth were over 10% lower with the rest in its lowest known form. RPBE's removal energies can be far below the others'. In one test each on Si, TiN and HfO₂, relaxing the slabs in RPBE at its own volume raised them by 1, 5 and 19% (up to 0.65 eV), which closed under a fifth of that difference. A second search, twice as hard and from another seed, ended over 0.05 eV a cell above or below the first in 3 of 78 plain overlayers, and in 33 of 76 rebuilt layers. Those 33 differed by a median 3% of the mean reaction energy (0.04 eV), and four by over 10%. On the same structures and one k-point, VASP differed from our DFT code by a mean 0.7% in both 173 reaction energies (0.01 eV) and 100 removal energies (0.03 eV). Lower structures can still have been missed. A rebuilt layer's shift of levels depends on the structure that its search ended in, which all the methods share. In 76 such layers a second search moved it by a mean 22% (0.24 eV) in r²SCAN+rVV10, and by up to 2 eV, with a change of sign. It moved 78 plain overlayers' shifts by a mean 4%, and seven of those by 0.05 to 0.5 eV.", "lowest_structure_in_r²SCAN+rVV10": "Back bonds broken in the cell, besides those of the atoms that were exchanged: 0. Added atoms that lie beneath a neighbour: 0. Added atoms that lie within the surface, under atoms that they aren't bonded to: 4. Atoms other than H, N, O, S and halogens that lie over 1.2 Å from the starting places that they best match: 4 Si (up to 1.3 Å).", "reaction_energies_eV (negative is downhill)": [{"reaction": "O(surface) + 2 HF(g) → 2 F(surface) + H₂O(g)", "mean_from_the_starting_surface": {"r²SCAN+rVV10": -0.9, "RPBE": -0.71, "rev-vdW-DF2": -0.78, "HSE06": -0.74}, "methods_on_its_sign": "they agree", "mean_from_3_to_4_in_the_cell": {"r²SCAN+rVV10": -0.98, "RPBE": -0.76, "rev-vdW-DF2": -0.85, "HSE06": -0.83}}, {"reaction": "O(surface) + F₂(g) → 2 F(surface) + 1/2 O₂(g)", "mean_from_the_starting_surface": {"r²SCAN+rVV10": -4.04, "RPBE": -3.75, "rev-vdW-DF2": -3.78, "HSE06": -3.94}, "methods_on_its_sign": "they agree"}], "taking_off_an_atom": {"about": "The energy to take one atom of the surface into the gas, alone or with ligands from within 5 Å. PET-MAD-S ranked up to 12 unlike atoms that have enough within that reach, mostly with only their own and the nearest others, and DFT relaxed what the easiest of those left behind. That had no further search, so each value is an upper bound on its reaction's energy in this cell. A lone atom was taken from a modified site. Bonds and moves are net changes, since a like atom can drop into the hole. Only these products were tried.", "from_this_surface": [{"leaves_as": "SiF₄(g)", "its_unpaired_electrons_in_r²SCAN+rVV10": 0, "energy_eV": {"r²SCAN+rVV10": 6.33, "RPBE": 5.1, "rev-vdW-DF2": 5.79, "HSE06": 5.82}, "methods_on_the_sign": "they agree", "bonds_cut": {"Si–F": 2, "Si–O": 2}, "net_bonds_gained_by_the_rest": {"Si–O": 2}, "its_ligands": "It had 2 of its 4 ligands, and took 2 from other atoms.", "atoms_tried": 3, "largest_move_of_the_rest_Å": 1.98}]}, "the_modified_layer": {"about": "All in r²SCAN+rVV10, as means over each group. For the surface's own atoms, two numbers are the values before and after the modification. Bonds are judged by distance. A back bond joins two of the starting surface's atoms, other than H and terminal groups, and counts as broken once it's 25% longer or another atom has gone into it. ICOHP (more negative for a stronger covalent bond, and not a bond energy) and the bond order ICOBI come from our DFT code's own, still provisional projection, and compare only between bonds of the same elements. Bader's charges are left out where their basins are in doubt. Löwdin's depend on the projection, and show only trends.", "added_atoms": [{"atoms": "8 F, bonded to 1 Si", "height_over_those_Å": 0.6, "Bader_charge_e": -0.86, "Löwdin_charge_e": -0.47, "F–Si": {"length_Å": 1.574, "ICOHP_eV": -9.09, "ICOBI": 0.67}}], "lowest_and_highest_added_atom_over_the_starting_top_Å": [-2.93, 0.41], "mean_distance_to_the_nearest_like_added_atom_Å": {"F": 4.58}, "the_surface's_atoms": [{"atoms": "8 Si, bonded to 1 F of the added atoms", "rise_Å": 0.31, "Bader_charge_e": [3.37, 3.38], "change_of_Löwdin_charge_e": 0.07, "back_bonds_an_atom": {"before": 3.5, "kept": 2.5, "lost_in_the_exchange": 1.0}, "kept_back_bonds": {"to": "O", "length_Å": [1.612, 1.603], "ICOHP_eV": [-9.09, -9.26], "ICOBI": [0.759, 0.771]}}], "broken_back_bonds_in_the_cell": 0}, "levels_eV": {"about": "The edges are the highest filled and lowest empty levels on the mesh, from the vacuum over the top face. The whole slab's are often states of its untreated back, so the upper half's take only levels with a third or more of their weight above about the starting slab's middle, and can jump by 1 eV or more as a level crosses that share. They are a thin slab's, which may be surface states, and aren't the bulk's ionisation energy or electron affinity.", "edges": {"r²SCAN+rVV10": {"before": {"whole_slab": [-9.39, -2.32], "upper_half": [-9.39, -2.32]}, "after": {"whole_slab": [-9.48, -2.39], "upper_half": [-9.59, -2.39]}}, "HSE06": {"before": {"whole_slab": [-10.29, -2.06], "upper_half": [-10.31, -2.06]}, "after": {"whole_slab": [-10.37, -2.12], "upper_half": [-10.6, -2.12]}}}, "rise_of_the_vacuum_level_over_the_held_atoms'_potential": {"r²SCAN+rVV10": 0.08, "RPBE": 0.08, "rev-vdW-DF2": 0.08, "HSE06": 0.09}}, "other_structures": {"others_that_r²SCAN+rVV10_relaxed_to_within_0.01_to_0.2_eV_a_cell": 2, "some_with_other_sites_or_bonds (which needn't be the next lowest)": [{"r²SCAN+rVV10_energy_above_this_one_eV_a_cell": 0.41, "added_atoms": "7 F bonded to 1 Si; 1 F bonded to 1 Si, with at least one of those over 0.6 Å above it. Broken bonds of the surface's own: 0."}]}, "structure": {"about": "Relaxed in r²SCAN+rVV10, in Cartesian Å, and without its 32 deepest atoms.", "cell": [[12.857, 0.0, 0.0], [-2.052, 12.692, 0.0], [0.0, 0.0, 28.0]], "added": ["F 2.91 4.85 10.64", "F -0.82 8.02 10.64", "F 6.64 1.67 10.64", "F 8.31 11.20 10.63", "F 8.88 8.11 7.30", "F -0.25 4.94 7.30", "F 5.15 11.28 7.30", "F 3.48 1.77 7.30"], "others": ["F 8.37 8.72 10.05", "F -0.75 5.55 10.04", "F 2.97 2.37 10.04", "F 4.64 11.89 10.04", "F 1.36 11.11 9.91", "F 5.09 7.94 9.91", "F 12.54 1.59 9.91", "F 8.82 4.77 9.91", "Si -0.63 7.00 9.46", "Si 8.50 10.18 9.46", "Si 3.09 3.83 9.46", "Si 6.82 0.65 9.46", "O 4.56 4.01 8.85", "O 0.83 7.19 8.85", "O 8.29 0.84 8.85", "O 9.96 10.36 8.85", "O 11.04 7.26 8.41", "O 1.92 4.09 8.41", "O 7.32 10.43 8.41", "O 5.64 0.92 8.41", "Si 8.64 4.36 8.41", "Si 4.92 7.53 8.41", "Si 1.19 10.70 8.41", "Si 12.37 1.19 8.41", "O 3.37 7.16 8.12", "O -0.35 10.33 8.12", "O 7.10 3.99 8.12", "O 10.83 0.81 8.12", "O 9.53 3.06 8.09", "O -1.65 12.58 8.09", "O 5.80 6.23 8.09", "O 2.08 9.40 8.08", "Si 9.38 1.46 7.85", "Si 11.05 10.98 7.85", "Si 5.65 4.64 7.85", "Si 1.92 7.81 7.85", "O 1.71 11.92 7.49", "O 5.44 8.75 7.49", "O 0.04 2.40 7.49", "O 9.17 5.57 7.48", "Si 4.56 0.61 7.28", "Si 9.96 6.95 7.28", "Si 0.83 3.78 7.28", "Si 6.23 10.13 7.28", "O 8.91 1.14 6.34", "O 10.58 10.66 6.34", "O 5.18 4.31 6.34", "O 1.45 7.48 6.34", "O 5.26 0.64 5.83", "O 6.93 10.16 5.83", "O 1.53 3.81 5.83", "O 10.66 6.99 5.83", "O 10.41 2.67 4.86", "O 6.68 5.85 4.86", "O 2.95 9.02 4.86", "O -0.77 12.19 4.86", "Si 9.10 1.72 4.85", "Si 5.38 4.89 4.85", "Si 10.78 11.24 4.85", "Si 1.65 8.06 4.85", "O 9.48 12.10 4.41", "O 7.81 2.58 4.41", "O 0.35 8.92 4.41", "O 4.08 5.75 4.41", "Si 6.91 9.54 4.34", "Si 5.23 0.02 4.34", "Si 10.63 6.36 4.34", "Si 1.50 3.19 4.34"]}, "run_times": ["r²SCAN+rVV10 relaxation of the starting surface in our DFT code, with other functionals' single points (104 atoms): 578 s on 16 vCPUs (AMD EPYC).", "r²SCAN+rVV10 relaxations of a gas in our DFT code, with other functionals' single points, 5 runs (2 to 5 atoms): 69 to 1,851 s each on 8 vCPUs (AMD EPYC).", "relaxations with the treatment undone, on the learned potential PET-MAD-S (1.6): 127 s on 16 vCPUs (AMD EPYC).", "HSE06 single points in our DFT code, from r²SCAN+rVV10's states (104 atoms): 36 s on one H200.", "basin hopping on the learned potentials PET-MAD-XS and PET-MAD-S (1.6), 2 runs (108 atoms): 1,298 to 1,467 s each on 16 vCPUs (AMD EPYC, Intel Xeon).", "random changes to structures, with no calculation: 10 s on 4 vCPUs (Intel Xeon).", "relaxations with a learned potential, and not DFT (108 atoms): 19 s on one shared H100.", "r²SCAN+rVV10 relaxations of a coverage's candidates in our DFT code, with other functionals' single points (108 atoms): 1,371 s on 16 vCPUs (AMD EPYC).", "r²SCAN+rVV10 relaxations of the surfaces that products leave behind, in our DFT code, with other functionals' single points (103 atoms): 980 s on 16 vCPUs (AMD EPYC 9755).", "HSE06 single points in our DFT code, from r²SCAN+rVV10's states (108 atoms): 2,163 s on 32 vCPUs (Intel Xeon)."]}